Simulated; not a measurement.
{"formula": "MgPd14Al", "space_group": "P4/mmm", "property": "Bader charges", "method": {"name": "r²SCAN, with Bader's analysis of the density", "program": "our DFT code", "known_error": "In our tests on over 100 crystals, our DFT code's and VASP's mean charges of an element differed by 0.01 e in the median, and by about 0.3 e at most, in perchlorates, where our DFT code's match a calculation with all the electrons."}, "notes": ["Sites are numbered by element in the order of the structure's list, and are given only where an element's atoms differ by 0.05 e or more.", "A Bader charge is not an oxidation state: in a salt it's usually smaller, and in an alloy it also counts how the atoms share the space.", "Our own script averages the atoms' charges, and gives any maximum of the density on a bond between two like atoms of a non-metal or metalloid to those atoms.", "Electrons between the atoms, as in an electride, count as an atom's unless the density has a maximum there."], "values": {"mean_charges_e": {"Mg": 1.62, "Pd": -0.25, "Al": 1.82}, "charges_of_unlike_sites_e": {"Pd1": -0.03, "Pd2": -0.01, "Pd3": -0.05, "Pd4": -0.46, "Pd5": -0.3}, "mean_basin_volumes_Å3": {"Mg": 5.2, "Pd": 16.1, "Al": 6.9}}, "structure": {"cell": {"a": 5.529, "c": 7.772}, "sites": [["Mg", "1a", 0, 0, 0], ["Pd", "1b", 0, 0, 0.5], ["Pd", "1d", 0.5, 0.5, 0.5], ["Pd", "2e", 0, 0.5, 0.5], ["Pd", "2f", 0, 0.5, 0], ["Pd", "8r", 0.2523, 0.2523, 0.2448], ["Al", "1c", 0.5, 0.5, 0]], "relaxed_in": "r²SCAN", "starting_structure": "a calculated one from the Alexandria database"}, "ground_state": {"method": "r²SCAN", "program": "our DFT code", "energy_above_hull_meV_per_atom": 16, "magnetic_order": "none"}, "run_times": {"this_property": ["Our DFT code, r²SCAN single point with Bader charges (16 atoms, 864 k-points): 21 s on 16 vCPUs (AMD EPYC)."]}}